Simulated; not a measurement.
{"formula": "FrOH·H2O", "space_group": "Amm2", "property": "refractive index and optical absorption", "method": {"name": "r²SCAN by independent particles, moved to HSE06's gap, without excitons, local fields, phonons or spin–orbit coupling", "program": "dft", "known_error": "In our tests on 54 crystals with direct gaps over 1.2 eV, it missed the refractive index measured below the gap by 3% on average, while Abbe numbers were about a quarter too high, and absorption near the edge was often only half the measured."}, "notes": ["The remaining notes are on the crystal's structure and ground state.", "Nearly all the compounds of Fr from which the hull is built are copies of like elements' compounds, so a missing competing phase is likelier than usual.", "The gap in r²SCAN is typically 20 to 30% too narrow, by our tests."], "values": {"refractive_index_at_long_wavelengths": 1.63, "electronic_permittivity": 2.65, "refractive_index_at_589_nm": 1.64, "refractive_index_at_589_nm_by_polarisation": {"along a": 1.63, "along b": 1.66, "along c": 1.63}, "birefringence_at_long_wavelengths": 0.035, "birefringence_at_589_nm": 0.035, "abbe_number": 60, "onset_of_direct_absorption_at_1_per_μm_eV": 5.79, "onset_above_band_gap_eV": 0.42, "onset_of_direct_absorption_at_10_per_μm_eV": 7.16, "direct_absorption_at_589_nm_per_μm": 0, "efficiency_of_an_ideal_solar_cell_0.5_μm_thick_by_direct_absorption_percent": 0.0}, "structure": {"cell": {"a": 4.381, "b": 4.485, "c": 8.214}, "sites": [["Fr", "2a", 0, 0, 0], ["O", "2b", 0.5, 0, 0.3021], ["O", "2b", 0.5, 0, 0.6497], ["H", "2b", 0.5, 0, 0.42], ["H", "4e", 0.5, 0.1859, 0.7205]], "relaxed_in": "r²SCAN", "starting_structure": "a guess, made by putting other elements into another crystal's structure, with its cell estimated from like compounds, by learned potentials and a fit to DFT's volumes"}, "ground_state": {"method": "r²SCAN", "program": "dft", "energy_above_hull_meV_per_atom": 0, "magnetic_order": "none"}, "notes_on_the_results": {"notes": ["Every transition is moved up by 0.94 eV, which makes the least direct gap 5.37 eV, as in HSE06. That is also its band gap.", "The transition across r²SCAN's least direct gap, at Γ, is weak: its Kane energy 2|p|²/m is 0.52 eV, as a mean over polarisations (1.5 along a, 0.00 along b and 0.00 along c). The first transition at that point whose mean Kane energy is 1 eV or more lies 0.40 eV higher.", "Direct absorption that is under 1 per μm, but can still matter in a thick piece, begins at the least direct gap of 5.37 eV.", "Some polarisation reaches 1 per μm at 5.49 eV, and at 6.86 eV all of them do, a spread of 1.37 eV. By axis, it is first reached at 5.49 eV along a, 5.78 eV along b and 6.86 eV along c.", "Up to 12 eV, the mean ε₂, smoothed by 0.1 eV, has peaks of 2.6 at 8.9 eV and 2.0 at 11.1 eV.", "The onsets share the error of HSE06's gap. In our tests on crystals other than halides to which it gave 4 to 6 eV, HSE06 missed 14 measured band gaps by 0.4 eV on average, nearly always too narrow, and 28 edges of absorption by as much, either way."]}, "run_times": {"this_property": ["HSE06 single point with band energies (6 atoms, 90 k-points, bands at 4 k-points): 9 s on 16 vCPUs (Intel Xeon).", "r²SCAN single point with independent-particle optics, 2 runs (6 atoms, 200 k-points): 5 s (1 k-point for the optics, 11 empty bands) and 19 s (19 empty bands, k·p interpolation between the k-points) on 4 vCPUs (AMD EPYC).", "Together these used 4.0 vCPU-minutes."]}}